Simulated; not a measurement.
{"formula": "La4Rh2Au5", "space_group": "P2/m", "property": "orbital make-up of the electronic states", "method": {"name": "r²SCAN, with Löwdin's projections of the states", "program": "our DFT code", "known_error": "In our tests on 61 crystals, our DFT code and VASP agreed within 0.05 eV on a centre and 1 point on a share nine times in ten, but another choice of orbitals often changes a share by 10 to 60% of itself, and typically moves a centre by 0.1 eV, or by 0.3 for an early metal's d and 0.7 for a metal's p."}, "notes": ["Our DFT code projects the states on free atoms' orbitals, made orthogonal by Löwdin's method, and our own script averages over energy, so counts and shares are approximate.", "A shell's centre is the mean energy of the middle 80% of its filled states, over all its element's atoms, and its marks are the means around their 10% and 90% points. Its count includes its share of the bonds, so a formally empty shell has one too.", "Energies are from the Fermi level, and states are counted down to −12 eV, or −17 for La 5d. A shell may have gaps between its marks, so its centre is a mean and needn't be a level. Weight in a distant band can pull a mark far out, and the centre too.", "Densities of states are of both spins, and are converged to about 5%, except beside narrow peaks and in dips. Those at the Fermi level are averaged over about 0.1 eV, so beside a steep edge they take in its tail.", "The rest of the states lies in shells that aren't named, such as most elements' outer s, or in no orbital, as between the atoms. Most metals' empty p shells aren't projected on, so their neighbours' counts and shares take in part of that weight.", "The d shell of La is wide enough to take in part of the neighbours' states, so its weight in the filled states and at the Fermi level can be too high.", "The f shell of La is empty in the free atom, so its count is mixed in from other states, and its weight in the filled states and at the Fermi level depends much on the projection.", "These states are calculated without spin–orbit coupling, which would split Au 5d."], "structure": {"cell": {"a": 7.381, "b": 3.946, "c": 9.179, "beta": 92.68}, "sites": [["La", "2m", 0.2621, 0, 0.607], ["La", "2m", 0.2891, 0, 0.1531], ["Rh", "2n", 0.4553, 0.5, 0.3557], ["Au", "1b", 0, 0.5, 0], ["Au", "2n", 0.0746, 0.5, 0.3562], ["Au", "2n", 0.344, 0.5, 0.8859]], "relaxed_in": "r²SCAN", "starting_structure": "a calculated one from the Alexandria database"}, "values": {"filled_shells": {"La 5d": {"electrons_per_atom": 2.1, "centre_eV": -2.78, "lower_mark_eV": -5.4, "upper_mark_eV": -0.4}, "La 4f": {"electrons_per_atom": 0.2, "centre_eV": -2.38, "lower_mark_eV": -5.0, "upper_mark_eV": -0.4}, "Rh 4d": {"electrons_per_atom": 8.4, "centre_eV": -2.26, "lower_mark_eV": -3.9, "upper_mark_eV": -1.1}, "Au 5d": {"electrons_per_atom": 9.6, "centre_eV": -4.75, "lower_mark_eV": -5.6, "upper_mark_eV": -3.5}}, "states_at_the_fermi_level_per_eV_per_atom": 0.45, "mean_states_per_eV_per_atom_in_ranges_from_the_fermi_level": {"−1.5 to 0 eV": 0.53, "−0.3 to 0 eV": 0.51, "0 to 0.3 eV": 0.56, "0 to 1.5 eV": 0.74}, "shares_at_the_fermi_level_percent": {"La 5d": 53, "Rh 4d": 12, "La 4f": 5, "Au 5d": 5, "the rest": 25}, "states_at_the_fermi_level_per_eV_per_atom_of_its_element": {"La 5d": 0.67, "La 4f": 0.063, "Rh 4d": 0.3, "Au 5d": 0.045}}, "ground_state": {"method": "r²SCAN", "program": "our DFT code", "energy_above_hull_meV_per_atom": 19, "magnetic_order": "none"}, "notes_on_the_results": {"notes": ["Within 1.5 eV of the Fermi level the density of states, per eV and atom and averaged over about 0.1 eV, is highest (1.05) at the lower end of that range. Within 1.5 eV of the Fermi level it is lowest (0.32) at −0.55 eV."]}, "run_times": {"this_property": ["Our DFT code, r²SCAN single point with density of states (11 atoms, 180 k-points, 1,071-point k-mesh for the density of states): 44 s on 16 vCPUs (AMD EPYC)."]}}